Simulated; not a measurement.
{"formula": "SrSiO3", "space_group": "C2/c", "property": "barrier to an ion's migration", "of": {"ion": "Sr", "charge": 2, "mechanism": "vacancy", "path": "the easiest"}, "method": {"name": "HSE06 in a supercell, on paths from nudged elastic bands in the learned potential PET-MAD", "program": "The DFT code, with UPET 0.3.1 and ASE 3.30 for the paths", "known_error": "In our tests on 21 barriers of charged defects in insulators, nearly all of them vacancies, HSE06 missed the measured one by 0.16 eV on average and was too low in 17, where r²SCAN missed by 0.13 eV."}, "notes": ["The barrier is the least energy, above the lowest form of one isolated vacancy, at which the hops that were found join into an endless path. The energy to make the vacancy, its binding to other defects, and zero-point motion are left out.", "The supercell has 90 atoms and repeats every 10.9 Å, with the crystal's lattice held. The vacancy is made by removing Sr²⁺, against a uniform background charge, so no polaron goes with it. The lattice is r²SCAN's, and HSE06's own could give another barrier. The potential has no notion of charge, so its own energies may be those of another charge.", "The potential's own figures and the size corrections come from structures that the learned potential PET-MAD relaxed and DFT didn't. The potential was trained on r²SCAN, and has no notion of charge.", "Each energy has its own size correction, for the strain between the defect and its periodic copies, which the potential finds in a cell of 270 atoms. By a sum over point charges, the charge's interaction with its copies makes the barrier too high by about 0.6 eV divided by the static permittivity, which wasn't calculated.", "HSE06 samples the supercell's whole zone with one special k-point.", "An element's sites are numbered in the order in which the structure lists them.", "The search follows a limited number of forms and hops, and can miss a lower path.", "Fixed settings of the search for hops, unless a run says otherwise: BFGS relaxes the defect's forms to 0.015 eV/Å or for 150 steps, whichever comes first. Each hop is first relaxed halfway along, in up to 5 of the roomiest ways past the atoms in between. Only hops that may bear on a barrier, and a few more, get a band, by one of those ways. Another way gets one only if its middle lies below that band's top, so a lower way can be missed. A band starts with 5 to 9 images between its ends, and has springs of 1 eV/Å² and the improved tangent. FIRE moves it to 0.3 eV/Å or for 25 steps, and then, with its top image climbing and looser limits for the others, to 0.04 eV/Å or for 80 steps. A band that passes a resting place is split there. A top image that hasn't settled is then moved on its own, by BFGS. A hop is given up if its ends relax to other places, if over 0.12 eV/Å is left on its top image, or if an atom jumps over 2.2 Å between images. In a larger cell BFGS relaxes each form and saddle to 0.01 eV/Å or for 110 steps, with a saddle kept from moving along its band. Any band still running 120 minutes into the search is stopped, and so is any relaxation at 180 minutes.", "Fixed settings of DFT's correction of a hop: it takes up to 10 quasi-Newton steps, which start from the potential's force constants and move no atom over 0.2 Å. They end once the next is predicted to change the energy by under 0.02 eV, or 0.06 after the last that is allowed, and that change is added. A saddle whose first forces reach 0.15 eV/Å (rms) is also tested by a step off it, if any step is left. HSE06 takes its own such steps after the semilocal functional's, from that one's geometry and force constants wherever it has settled the cell.", "The remaining notes are on the crystal's structure and ground state.", "The gap in r²SCAN is typically 20 to 30% too narrow, by our tests."], "values": {"barrier_eV": 1.48, "path_crosses_the_crystal": "along b", "hops_calculated_in_DFT": [{"between": "Sr1 and Sr2", "length_Å": 4.04, "direction": "in the ab plane", "saddle_above_the_lowest_form_eV": 1.35}, {"between": "Sr2 and Sr2", "length_Å": 4.02, "direction": "along a", "saddle_above_the_lowest_form_eV": 1.48}, {"between": "Sr2 and Sr2", "length_Å": 4.06, "saddle_above_the_lowest_form_eV": 1.51}, {"between": "Sr1 and Sr2", "length_Å": 4.16, "direction": "along a", "saddle_above_the_lowest_form_eV": 1.66}, {"between": "Sr1 and Sr2", "length_Å": 4.16, "direction": "in the ab plane", "saddle_above_the_lowest_form_eV": 1.69}], "energy_above_the_lowest_form_eV": {"Sr1": 0.0, "Sr2": 0.03}, "neighbours_of_the_moving_ion": {"at_the_limiting_saddle": "3 O at 2.27 to 2.50 Å, 2 more O at 2.73 to 2.93 Å and 3 Si at 3.25 to 3.38 Å", "nearest_other_atom_there": "Sr at 3.37 Å", "nearest_O_there_had_they_not_moved": "1.81 to 2.46 Å", "nearest_O_when_it_is_on_its_lattice_site": "8 at 2.45 to 2.74 Å"}, "size_correction_in_the_barrier_eV": -0.07, "by_the_learned_potential_alone": {"barrier_eV": 1.55, "energies_along_the_limiting_hop_without_size_correction_eV": [0.04, 0.35, 1.16, 1.62, 1.57, 1.54, 1.07, 0.36, 0.03], "limiting_hop_bows_by_Å": 0.9}}, "structure": {"cell": {"a": 12.346, "b": 7.152, "c": 10.892, "beta": 111.61}, "sites": [["Sr", "4c", 0.25, 0.25, 0], ["Sr", "8f", 0.0869, 0.2404, 0.4991], ["Si", "4e", 0, 0.8316, 0.25], ["Si", "8f", 0.1239, 0.4579, 0.2463], ["O", "4e", 0, 0.3686, 0.25], ["O", "8f", 0.0472, 0.0654, 0.8892], ["O", "8f", 0.1067, 0.3105, 0.7482], ["O", "8f", 0.127, 0.4079, 0.105], ["O", "8f", 0.2224, 0.4059, 0.3846]], "relaxed_in": "r²SCAN", "starting_structure": "a measured one from the Crystallography Open Database"}, "ground_state": {"method": "r²SCAN", "program": "dft", "energy_above_hull_meV_per_atom": 0, "magnetic_order": "none"}, "notes_on_the_results": {"notes": ["As the potential relaxes it, without DFT, the vacancy is lowest at Sr1. It is 0.02 eV higher at Sr2.", "For comparison, r²SCAN by the DFT code puts the limiting saddle 1.58 eV above the same form of the vacancy, with the same correction for the cell's size, where HSE06 has 1.48.", "On the vacancy as r²SCAN had relaxed it, HSE06 found forces of 0.09 eV/Å (rms), and took 1 step, which moved atoms by up to 0.09 Å. On the saddle as r²SCAN had relaxed it, HSE06 found forces of 0.09 eV/Å (rms), and took 1 step, which moved atoms by up to 0.06 Å.", "Of 8 candidate hops, the potential has a finished band for each. With no correction for the cell's size, it has the limiting hop's top at 1.62 eV. The lowest hops that this calculation left to the potential are one from Sr1 to Sr2, of 5.07 Å, with its top at 3.26 eV; one from Sr2 to Sr2, of 5.05 Å in the ac plane, at 3.34 eV; one from Sr2 to Sr2, of 4.29 Å, at 3.34 eV.", "HSE06's barrier was sought only for the easiest path. In the semilocal functional, the easiest path takes 1.58 eV, and joining hops into one network in all three directions takes 3.31 eV, by a calculation that rests partly on structures which only the potential relaxed.", "In the supercell the potential has 1.62 eV for the saddle that limits its own easiest path, and on the same structures, with no atom moved, a second potential, PET-OMat, has 1.58 eV."]}, "run_times": {"this_property": ["HSE06 single point, 12 runs: from 18 s (30 atoms, 15 k-points) to 72 s (89 atoms, 1 k-point, charged cell) on 16 vCPUs (AMD EPYC), summing to 11 min.", "r²SCAN single point, 15 runs: from 9 s (30 atoms, 15 k-points) to 29 s (89 atoms, 1 k-point, charged cell) on 4 vCPUs, summing to 5.8 min.", "The learned potential PET-MAD, relaxations and nudged elastic bands for a vacancy's hops, then single points of the smaller cell in PET-OMat (89 atoms, at least 8 paths, minima and saddles relaxed again with 269 atoms): 5.1 min on 16 vCPUs (AMD EPYC).", "The learned potential PET-MAD, finite-difference Hessian to precondition DFT's steps, 7 runs (89 atoms): 69 to 93 s each on 4 vCPUs, summing to 9.0 min.", "Together these used 5.3 vCPU-hours."]}}